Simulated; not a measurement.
{"material": "amorphous Ta₀.₇Hf₀.₃O₂.₃₅ on monolayer MoS₂", "family": "amorphous insulators on monolayer channels", "design": {"channel": "MoS2", "host": "Ta", "guest": "Hf", "share": 0.3, "nitrogen": 0}, "what": "one periodic stack of amorphous Ta₀.₇Hf₀.₃O₂.₃₅ and monolayer MoS₂, with two interfaces", "formula": "Hf10Mo12Ta24H8O84S24", "method": "A stack is periodic, with one perfect trigonal prismatic sheet of 12 formula units between the two faces of a film of the insulator. The film was melted and quenched alone by the learned potential PET-MAD, with every mass set to 25 u, and four hydrogens on each face, which extra anions balance (two H₂O in an oxide). Restraints kept it within 21 Å, the anions apart, and each hydrogen on an anion near its face. That potential, with D3's dispersion, laid the sheet on the film and set the stack's height. Then r²SCAN+rVV10 relaxed its atoms for up to about eight steps at Γ, and r²SCAN at one other k-point lined up the sheet and the film's middle by the potentials at their atoms. The insulator's edges are medians over 6 cells of the glass alone, which PET-MAD quenched and r²SCAN relaxed. They are from PBE0 with 1/ε∞ of exact exchange, in one snapshot of PET-MAD's zero-point and 300 K vibrations. The sheet is cut from the 2H crystal, as r²SCAN+rVV10 relaxes that. Its edges are the free sheet's in HSE06, each moved as spin–orbit coupling moves r²SCAN's. The code is our DFT code, but for the crystal, the spin–orbit shifts and the glass's ε∞, which are VASP's.", "check_against_measurements": {"summary": "This method failed its check, against 20 barriers for holes by photoemission on MoS₂ and WS₂ of one or more layers. A change of insulator was 1.31 eV off (root mean square), where 0.5 was allowed and predicting no change gives 1.28. The values were 1.0 eV off, and the worst, one each of TiO₂ and ZnO, 2.5 eV. Three changes of channel on silica were 0.95 eV off, against 0.57. Six conduction edges by internal photoemission were from 0.4 eV too low to 1.4 eV too high. These figures are from before hydrogen was tethered to the anions in the melt. The channel's gap, which the barrier for electrons subtracts, is unchecked, as are the density, the permittivity and the bonds.", "properties": {}}, "caveats": ["The barriers rest on the dipoles of the film's faces, which the potential and the assumed amount of hydrogen set, and the standard errors leave that out. The potential feels no long-range field, and nothing keeps a film unpolarised. So a stack's barriers are for the film's middle, between faces whose own can differ by 2 eV. An insulator that is grown on a sheet may meet it quite differently, and its screening of the sheet's gap isn't included.", "A stack has a gap if r²SCAN gives it over 0.3 eV at its one k-point. The others are averaged in, and the mean is unsound if they are the majority.", "By our own rule, a cell is partly crystallised if its cations' strongest Bragg peak is over half a perfect crystal's. Glassy ones have 0.15 to 0.4 of it, and some lie between.", "The hybrid's gaps of these glasses can miss those of real films by about 2 eV either way. Silica's is 9.9 eV against a measured 8.9 (Afanas'ev and Stesmans, 2000).", "The quick quench leaves defects in some films, such as molecules of water, or silicon with under four anions."], "this_stack": {"electron_barrier_ev": 1.182, "hole_barrier_ev": 2.477, "r2scan_gap_at_one_k_point_ev": 2.119}, "mean_of_all_stacks": {"electron_barrier_ev": 1.596, "hole_barrier_ev": 2.063, "percent_with_a_gap": 100.0}, "partly_crystallised": false, "strongest_bragg_peak_of_the_cations": 0.253, "closest_pair_across_without_hydrogen": {"atoms": "S–O", "angstrom": 2.94}, "hydrogens_on_no_anion": 0, "quench_ps": 14.7, "structure_from_learned_potential": {"lattice_angstrom": [[11.0, 0.0, 0.0], [-5.5, 9.526, 0.0], [0.0, 0.0, 25.722]], "sites_fractional": [["Mo", 0.1595, 0.6429, 0.0539], ["S", 0.8267, 0.3102, 0.9928], ["S", 0.8278, 0.3115, 0.1135], ["Mo", 0.3266, 0.9768, 0.0536], ["S", 0.9941, 0.6443, 0.9929], ["S", 0.9929, 0.644, 0.1141], ["Mo", 0.1598, 0.1432, 0.0532], ["S", 0.8265, 0.811, 0.9931], ["S", 0.8276, 0.8105, 0.1143], ["Mo", 0.3265, 0.4773, 0.0537], ["S", 0.9933, 0.1432, 0.9929], ["S", 0.9952, 0.1455, 0.1136], ["Mo", 0.493, 0.8096, 0.055], ["S", 0.1606, 0.4776, 0.9929], ["S", 0.1587, 0.4753, 0.1137], ["Mo", 0.4945, 0.3113, 0.0533], ["S", 0.1599, 0.9764, 0.993], ["S", 0.1592, 0.9766, 0.1136], ["Mo", 0.6606, 0.6447, 0.0537], ["S", 0.3271, 0.3108, 0.9932], ["S", 0.3269, 0.3104, 0.1137], ["Mo", 0.8279, 0.9773, 0.0541], ["S", 0.4937, 0.6447, 0.9939], ["S", 0.4935, 0.6427, 0.1147], ["Mo", 0.6609, 0.1445, 0.0538], ["S", 0.3278, 0.8101, 0.9939], ["S", 0.3255, 0.8105, 0.1147], ["Mo", 0.8271, 0.4778, 0.0532], ["S", 0.494, 0.1437, 0.9931], ["S", 0.4942, 0.1445, 0.1134], ["Mo", 0.9928, 0.81, 0.0533], ["S", 0.6605, 0.4786, 0.9929], ["S", 0.6608, 0.4786, 0.1135], ["Mo", 0.9938, 0.3104, 0.0529], ["S", 0.6593, 0.9761, 0.9952], ["S", 0.6613, 0.9785, 0.1149], ["O", 0.0076, 0.2262, 0.6486], ["O", 0.1171, 0.1816, 0.5598], ["O", 0.2873, 0.2721, 0.477], ["O", 0.5668, 0.2129, 0.4221], ["O", 0.6819, 0.0735, 0.2466], ["Hf", 0.4914, 0.1211, 0.4926], ["Ta", 0.0283, 0.2834, 0.5783], ["O", 0.2181, 0.759, 0.6668], ["O", 0.3724, 0.1603, 0.552], ["O", 0.3605, 0.0954, 0.3303], ["O", 0.8276, 0.0702, 0.3252], ["O", 0.9564, 0.4373, 0.5636], ["O", 0.4759, 0.9315, 0.4634], ["Hf", 0.204, 0.3469, 0.682], ["O", 0.672, 0.4338, 0.615], ["O", 0.7741, 0.8536, 0.5961], ["O", 0.1362, 0.4944, 0.8442], ["Ta", 0.14, 0.4436, 0.3788], ["Ta", 0.417, 0.8171, 0.5321], ["Hf", 0.6957, 0.9822, 0.7369], ["O", 0.5309, 0.0234, 0.5519], ["O", 0.2268, 0.8463, 0.2766], ["O", 0.0195, 0.2467, 0.403], ["O", 0.5636, 0.7811, 0.3586], ["O", 0.3526, 0.4126, 0.7569], ["Ta", 0.0166, 0.0667, 0.776], ["O", 0.8616, 0.4158, 0.6907], ["O", 0.8814, 0.1477, 0.7715], ["O", 0.7458, 0.964, 0.4295], ["O", 0.8844, 0.6724, 0.7311], ["O", 0.0327, 0.9087, 0.249], ["Ta", 0.6235, 0.916, 0.3055], ["O", 0.6812, 0.1749, 0.74], ["Hf", 0.6144, 0.6756, 0.5454], ["O", 0.3952, 0.6332, 0.8015], ["O", 0.6375, 0.6002, 0.6829], ["Hf", 0.5489, 0.8029, 0.4349], ["O", 0.032, 0.3567, 0.3137], ["Hf", 0.3435, 0.4731, 0.4882], ["O", 0.4796, 0.8314, 0.6092], ["O", 0.0707, 0.5218, 0.4239], ["Ta", 0.1824, 0.0928, 0.5058], ["O", 0.6555, 0.3223, 0.5245], ["O", 0.5856, 0.3259, 0.2174], ["O", 0.7923, 0.6113, 0.2558], ["O", 0.8373, 0.9113, 0.7441], ["O", 0.3456, 0.0381, 0.7278], ["O", 0.9061, 0.4357, 0.7997], ["O", 0.6594, 0.65, 0.7899], ["Ta", 0.4734, 0.3126, 0.5966], ["O", 0.6181, 0.8539, 0.5203], ["O", 0.064, 0.9164, 0.773], ["Ta", 0.0723, 0.6264, 0.8247], ["O", 0.8657, 0.388, 0.2346], ["O", 0.5409, 0.8286, 0.8928], ["O", 0.52, 0.1779, 0.6401], ["O", 0.4778, 0.8019, 0.2576], ["O", 0.5564, 0.7843, 0.7223], ["Hf", 0.1578, 0.8645, 0.7107], ["O", 0.1731, 0.4542, 0.618], ["O", 0.5358, 0.9414, 0.7946], ["O", 0.3479, 0.1158, 0.2165], ["Ta", 0.5504, 0.192, 0.3518], ["Ta", 0.5157, 0.6041, 0.7341], ["Ta", 0.243, 0.4161, 0.8167], ["O", 0.9537, 0.1491, 0.2359], ["O", 0.1373, 0.705, 0.7628], ["O", 0.3598, 0.5642, 0.6842], ["Ta", 0.8562, 0.7652, 0.7962], ["Ta", 0.7152, 0.4137, 0.2654], ["Ta", 0.8114, 0.4825, 0.551], ["O", 0.3556, 0.4342, 0.8739], ["O", 0.5524, 0.0163, 0.3414], ["O", 0.9063, 0.6355, 0.6247], ["Hf", 0.6869, 0.9918, 0.5919], ["O", 0.784, 0.6535, 0.5488], ["Ta", 0.2362, 0.026, 0.2722], ["Ta", 0.9038, 0.3291, 0.7457], ["O", 0.0438, 0.8994, 0.6574], ["O", 0.1318, 0.1585, 0.722], ["O", 0.6035, 0.3731, 0.7228], ["Ta", 0.4248, 0.7948, 0.8365], ["O", 0.7376, 0.2725, 0.3161], ["O", 0.7106, 0.0365, 0.6649], ["O", 0.9335, 0.676, 0.8409], ["O", 0.7584, 0.8552, 0.269], ["O", 0.7834, 0.0414, 0.8879], ["O", 0.2867, 0.0197, 0.4733], ["O", 0.5863, 0.3696, 0.3236], ["O", 0.5558, 0.6349, 0.469], ["Ta", 0.9276, 0.0528, 0.4052], ["O", 0.8422, 0.157, 0.5577], ["O", 0.0997, 0.3961, 0.7421], ["Ta", 0.7739, 0.532, 0.6825], ["O", 0.4054, 0.626, 0.5567], ["Hf", 0.1025, 0.5688, 0.5014], ["O", 0.121, 0.2212, 0.8248], ["O", 0.4851, 0.4532, 0.5491], ["Ta", 0.965, 0.017, 0.282], ["O", 0.2996, 0.4645, 0.4104], ["O", 0.8964, 0.918, 0.8388], ["Hf", 0.2996, 0.6608, 0.6315], ["Ta", 0.2805, 0.7086, 0.2712], ["Ta", 0.5275, 0.1833, 0.7102], ["O", 0.1432, 0.4113, 0.514], ["O", 0.3523, 0.3125, 0.6453], ["O", 0.0598, 0.9102, 0.5488], ["O", 0.9276, 0.5811, 0.4947], ["O", 0.1604, 0.1433, 0.2934], ["O", 0.2251, 0.7218, 0.5565], ["O", 0.333, 0.6753, 0.4719], ["O", 0.1914, 0.5976, 0.2195], ["Ta", 0.8777, 0.2484, 0.273], ["O", 0.2479, 0.77, 0.8582], ["O", 0.0235, 0.0284, 0.4603], ["Ta", 0.9305, 0.8176, 0.5989], ["O", 0.2412, 0.6054, 0.3329], ["O", 0.9625, 0.9524, 0.354], ["H", 0.6749, 0.0416, 0.2112], ["H", 0.8875, 0.6894, 0.2525], ["H", 0.7355, 0.7605, 0.2595], ["H", 0.4467, 0.2056, 0.2142], ["H", 0.3401, 0.3735, 0.9033], ["H", 0.7966, 0.1156, 0.8644], ["H", 0.8364, 0.9992, 0.8722], ["H", 0.6396, 0.9167, 0.893]]}, "structure_after_r2scan": {"lattice_angstrom": [[11.0, 0.0, 0.0], [-5.5, 9.526, 0.0], [0.0, 0.0, 25.722]], "sites_fractional": [["Mo", 0.197, 0.6061, 0.0552], ["S", 0.8646, 0.2722, 0.9938], ["S", 0.8652, 0.2742, 0.1152], ["Mo", 0.3643, 0.9399, 0.0549], ["S", 0.0324, 0.6066, 0.9932], ["S", 0.0297, 0.6064, 0.1152], ["Mo", 0.1976, 0.1061, 0.0542], ["S", 0.8643, 0.7744, 0.9937], ["S", 0.8648, 0.7721, 0.1155], ["Mo", 0.3644, 0.4404, 0.0544], ["S", 0.0301, 0.1055, 0.9938], ["S", 0.0331, 0.1071, 0.1157], ["Mo", 0.5302, 0.7727, 0.0561], ["S", 0.1973, 0.4402, 0.994], ["S", 0.1978, 0.4392, 0.1156], ["Mo", 0.5319, 0.2739, 0.054], ["S", 0.1983, 0.9395, 0.9935], ["S", 0.1962, 0.9387, 0.1149], ["Mo", 0.6979, 0.6072, 0.0542], ["S", 0.3643, 0.274, 0.9934], ["S", 0.3645, 0.2735, 0.1144], ["Mo", 0.8653, 0.94, 0.0556], ["S", 0.5309, 0.6085, 0.9941], ["S", 0.5311, 0.605, 0.1159], ["Mo", 0.698, 0.1067, 0.055], ["S", 0.3641, 0.7723, 0.9951], ["S", 0.3628, 0.7733, 0.1163], ["Mo", 0.8652, 0.4402, 0.0538], ["S", 0.5316, 0.1058, 0.9939], ["S", 0.5313, 0.1077, 0.1154], ["Mo", 0.0308, 0.7727, 0.054], ["S", 0.6984, 0.4408, 0.9931], ["S", 0.6999, 0.4412, 0.114], ["Mo", 0.0315, 0.2727, 0.0547], ["S", 0.6971, 0.938, 0.9962], ["S", 0.6981, 0.9405, 0.1166], ["O", 0.9961, 0.2426, 0.6504], ["O", 0.1038, 0.191, 0.5606], ["O", 0.2768, 0.2823, 0.4775], ["O", 0.546, 0.2227, 0.4215], ["O", 0.6661, 0.084, 0.246], ["Hf", 0.478, 0.1317, 0.4921], ["Ta", 0.0179, 0.2952, 0.5793], ["O", 0.2089, 0.7685, 0.6675], ["O", 0.3603, 0.1715, 0.552], ["O", 0.3381, 0.0879, 0.3311], ["O", 0.8158, 0.0861, 0.3232], ["O", 0.945, 0.4475, 0.5643], ["O", 0.4633, 0.9427, 0.4628], ["Hf", 0.1967, 0.3594, 0.6826], ["O", 0.6633, 0.4456, 0.6153], ["O", 0.7624, 0.8645, 0.5956], ["O", 0.1325, 0.5065, 0.8444], ["Ta", 0.1275, 0.4577, 0.3784], ["Ta", 0.4054, 0.8289, 0.532], ["Hf", 0.6887, 0.9931, 0.7366], ["O", 0.5213, 0.0361, 0.551], ["O", 0.1987, 0.836, 0.272], ["O", 0.0105, 0.2586, 0.4012], ["O", 0.5546, 0.7935, 0.3583], ["O", 0.3457, 0.4241, 0.7563], ["Ta", 0.01, 0.0784, 0.7751], ["O", 0.8559, 0.4301, 0.6906], ["O", 0.8763, 0.1592, 0.7699], ["O", 0.7351, 0.9765, 0.4295], ["O", 0.8772, 0.6858, 0.7307], ["O", 0.0116, 0.9156, 0.2471], ["Ta", 0.6114, 0.9258, 0.3042], ["O", 0.6763, 0.1865, 0.7391], ["Hf", 0.603, 0.6856, 0.5441], ["O", 0.3908, 0.644, 0.8018], ["O", 0.63, 0.6121, 0.683], ["Hf", 0.5383, 0.8158, 0.4343], ["O", 0.0093, 0.375, 0.3145], ["Hf", 0.332, 0.4829, 0.4874], ["O", 0.4679, 0.8448, 0.6084], ["O", 0.059, 0.5337, 0.4246], ["Ta", 0.1689, 0.1024, 0.5058], ["O", 0.6438, 0.3335, 0.5252], ["O", 0.5569, 0.336, 0.2144], ["O", 0.7739, 0.6169, 0.2604], ["O", 0.83, 0.9216, 0.7437], ["O", 0.3368, 0.0492, 0.7268], ["O", 0.9017, 0.4457, 0.7995], ["O", 0.6526, 0.661, 0.7898], ["Ta", 0.4645, 0.3232, 0.5964], ["O", 0.6055, 0.8639, 0.52], ["O", 0.0568, 0.9279, 0.7731], ["Ta", 0.066, 0.6382, 0.8255], ["O", 0.837, 0.3927, 0.2321], ["O", 0.5356, 0.8404, 0.8932], ["O", 0.5132, 0.1903, 0.6395], ["O", 0.4642, 0.8115, 0.2575], ["O", 0.5476, 0.7954, 0.7216], ["Hf", 0.1489, 0.8756, 0.7107], ["O", 0.1662, 0.4666, 0.6179], ["O", 0.5285, 0.9506, 0.7944], ["O", 0.3337, 0.1069, 0.2174], ["Ta", 0.5265, 0.1941, 0.3512], ["Ta", 0.5087, 0.6161, 0.7348], ["Ta", 0.2371, 0.4268, 0.817], ["O", 0.9438, 0.1689, 0.2348], ["O", 0.1285, 0.7167, 0.7634], ["O", 0.3526, 0.5757, 0.6841], ["Ta", 0.8498, 0.7777, 0.797], ["Ta", 0.6899, 0.4185, 0.2647], ["Ta", 0.8008, 0.4937, 0.5518], ["O", 0.3491, 0.4383, 0.8732], ["O", 0.5442, 0.0282, 0.3417], ["O", 0.8971, 0.6461, 0.624], ["Hf", 0.6761, 0.0024, 0.5911], ["O", 0.773, 0.6645, 0.549], ["Ta", 0.2184, 0.0217, 0.2696], ["Ta", 0.8987, 0.341, 0.7448], ["O", 0.0319, 0.9079, 0.6574], ["O", 0.1244, 0.1689, 0.7205], ["O", 0.5964, 0.3834, 0.7221], ["Ta", 0.419, 0.8056, 0.8372], ["O", 0.7164, 0.2844, 0.3141], ["O", 0.7008, 0.0451, 0.6643], ["O", 0.9263, 0.687, 0.8408], ["O", 0.7462, 0.8696, 0.2681], ["O", 0.7779, 0.0621, 0.8892], ["O", 0.2723, 0.0269, 0.4744], ["O", 0.5555, 0.3681, 0.3203], ["O", 0.5438, 0.6459, 0.4683], ["Ta", 0.9163, 0.0652, 0.4041], ["O", 0.8313, 0.1699, 0.5583], ["O", 0.0959, 0.4098, 0.7432], ["Ta", 0.7661, 0.5442, 0.6827], ["O", 0.3961, 0.6386, 0.5569], ["Hf", 0.0915, 0.5797, 0.5021], ["O", 0.1143, 0.2314, 0.8238], ["O", 0.4748, 0.4645, 0.5491], ["Ta", 0.9571, 0.0342, 0.2797], ["O", 0.2864, 0.4754, 0.4105], ["O", 0.8896, 0.9316, 0.8385], ["Hf", 0.2921, 0.672, 0.6321], ["Ta", 0.2647, 0.7083, 0.2684], ["Ta", 0.5205, 0.1932, 0.7097], ["O", 0.1334, 0.4229, 0.5147], ["O", 0.344, 0.3244, 0.645], ["O", 0.049, 0.9215, 0.5493], ["O", 0.9186, 0.5944, 0.496], ["O", 0.1507, 0.1518, 0.2899], ["O", 0.2142, 0.7327, 0.5565], ["O", 0.3229, 0.6873, 0.4724], ["O", 0.1778, 0.5842, 0.22], ["Ta", 0.8616, 0.2608, 0.2718], ["O", 0.2418, 0.7813, 0.8579], ["O", 0.0128, 0.0402, 0.4594], ["Ta", 0.9185, 0.8281, 0.599], ["O", 0.2328, 0.6169, 0.3328], ["O", 0.9515, 0.9686, 0.3522], ["H", 0.6501, 0.0545, 0.21], ["H", 0.868, 0.6941, 0.2536], ["H", 0.7225, 0.7749, 0.2584], ["H", 0.4617, 0.2431, 0.2131], ["H", 0.3427, 0.3799, 0.9023], ["H", 0.7907, 0.1371, 0.8664], ["H", 0.8329, 0.0223, 0.8738], ["H", 0.632, 0.9297, 0.8939]]}, "definitions": "The barrier for holes is the channel's valence edge less the insulator's, and that for electrons is the insulator's conduction edge less the channel's. By our own rule, the glass's valence edge passes over one filled level for every 20 anions, which in oxides usually puts it 0.2 to 0.7 eV under the highest, and with nitrogen can put it further. Its conduction edge passes over up to as many empty levels that are spread over fewer than ten atoms.", "run_times": ["r²SCAN and HSE06 on the channel in our DFT code, 2 runs (3 to 12 atoms): 8 to 30 s each on 16 vCPUs (AMD EPYC, Intel Xeon).", "melt, quench and vibrations of the glass with PET-MAD, 6 runs (97 atoms): 1,628 to 2,008 s each on 4 vCPUs (AMD EPYC).", "r²SCAN relaxation of the glass in our DFT code, 6 runs (97 atoms): 129 to 604 s each on 16 vCPUs (AMD EPYC, Intel Xeon).", "levels of the glass in our DFT code, once with HSE06 and twice with dielectric-dependent PBE0, 6 runs (97 atoms): 219 to 440 s each on 16 vCPUs (AMD EPYC, Intel Xeon).", "melt and quench of the film with PET-MAD, 16 runs (126 atoms): 765 to 1,824 s each on 4 vCPUs (AMD EPYC, Intel Xeon).", "relaxation of the sheet on the film with PET-MAD and D3, 16 runs (162 atoms): 427 to 564 s each on 4 vCPUs (AMD EPYC).", "r²SCAN+rVV10 relaxation of the stack in our DFT code, 16 runs (162 atoms): 81 to 314 s each on 16 vCPUs (AMD EPYC, Intel Xeon)."]}